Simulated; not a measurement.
{"formula": "La4Y15Sc", "space_group": "P4/mmm", "property": "Bader charges", "method": {"name": "r²SCAN, with Bader's analysis of the density", "program": "our DFT code", "known_error": "In our tests on over 100 crystals, our DFT code's and VASP's mean charges of an element differed by 0.01 e in the median, and by about 0.3 e at most, in perchlorates, where our DFT code's match a calculation with all the electrons."}, "notes": ["Sites are numbered by element in the order of the structure's list, and are given only where an element's atoms differ by 0.05 e or more.", "A Bader charge is not an oxidation state: in a salt it's usually smaller, and in an alloy it also counts how the atoms share the space.", "Our own script averages the atoms' charges, and gives any maximum of the density on a bond between two like atoms of a non-metal or metalloid to those atoms.", "Electrons between the atoms, as in an electride, count as an atom's unless the density has a maximum there.", "The remaining notes are on the crystal's structure and ground state.", "r²SCAN can give a metal moments that are too large, or that the real one lacks, and can choose the wrong order."], "caution": "The crystal's structure or ground state is in some doubt; see the notes after the results.", "structure": {"cell": {"a": 5.105, "c": 26.16}, "sites": [["La", "2g", 0, 0, 0.1956], ["La", "2g", 0, 0, 0.3985], ["Y", "1c", 0.5, 0.5, 0], ["Y", "2e", 0, 0.5, 0.5], ["Y", "2h", 0.5, 0.5, 0.1947], ["Y", "2h", 0.5, 0.5, 0.3983], ["Y", "4i", 0, 0.5, 0.094], ["Y", "4i", 0, 0.5, 0.2968], ["Sc", "1a", 0, 0, 0]], "relaxed_in": "r²SCAN", "starting_structure": "a calculated one from the Alexandria database"}, "values": {"mean_charges_e": {"La": -0.07, "Y": 0.08, "Sc": -0.81}, "charges_of_unlike_sites_e": {"La1": -0.1, "La2": -0.03, "Y1": 0.13, "Y2": 0.11, "Y3": -0.17, "Y4": -0.19, "Y5": 0.26, "Y6": 0.12}, "mean_basin_volumes_Å3": {"La": 37.5, "Y": 33.0, "Sc": 36.8}, "electrons_outside_the_atoms_per_formula_unit": 0.07}, "ground_state": {"method": "r²SCAN", "program": "our DFT code", "energy_above_hull_meV_per_atom": 36, "magnetic_order": "antiferromagnetic"}, "notes_on_the_results": {"notes": ["The density has maxima away from the nuclei, whose 0.07 electrons per formula unit belong to no atom.", "The remaining notes are on the crystal's structure and ground state.", "In its magnetic order, a distortion shifts atoms by up to 0.05 Å, which is averaged out in the structure that is given."]}, "run_times": {"this_property": ["Our DFT code, r²SCAN single point with Bader charges, with its SCF unconverged (40 atoms, 160 k-points, spin-polarised): 2.1 h on 16 vCPUs (AMD EPYC).", "Our DFT code, r²SCAN single point with Bader charges (40 atoms, 160 k-points, spin-polarised): 93 min on 32 vCPUs (Intel Xeon).", "Together these used 84 vCPU-hours."]}}